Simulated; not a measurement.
{"formula": "Ba3AlSn3", "space_group": "C2/m", "property": "plasma frequency and Fermi velocity", "method": {"name": "r²SCAN", "program": "The DFT code and BoltzTraP2 26.3.1", "known_error": "In our tests on 28 metals, its plasma frequencies missed the measured ones by 13% in the median and were mostly too high, most of all in the magnets Fe and FeSn, at 1.7 and 2.6 times the measured."}, "notes": ["BoltzTraP2 interpolated the bands from 2240 irreducible k-points. The sums over the Fermi surface are at 300 K, without spin–orbit coupling. The plasma frequency is Drude's, unscreened. All electrons are taken to have one mean free path λ, which isn't calculated. Correlations that make electrons heavier are left out."], "caution": "Some of these results are doubtful; see the notes after them.", "structure": {"cell": {"a": 12.951, "b": 5.103, "c": 16.239, "beta": 110.1}, "sites": [["Ba", "4i", 0.0215, 0, 0.3901], ["Ba", "4i", 0.1021, 0, 0.9209], ["Ba", "4i", 0.2357, 0, 0.2313], ["Al", "4i", 0.2792, 0, 0.6062], ["Sn", "4i", 0.3275, 0, 0.4512], ["Sn", "4i", 0.3962, 0, 0.9224], ["Sn", "4i", 0.4668, 0, 0.7644]], "relaxed_in": "r²SCAN", "starting_structure": "a calculated one from the Alexandria database"}, "values": {"plasma_frequency_eV": 1.13, "rms_fermi_velocity_1e5_m_per_s": 2.61, "resistivity_times_mean_free_path_1e-16_ohm_m2": 113, "lowest_plasma_frequency_eV": 0.67, "highest_plasma_frequency_eV": 1.59, "resistivity_times_mean_free_path_along_best_axis_1e-16_ohm_m2": 64.1, "resistivity_times_mean_free_path_along_worst_axis_1e-16_ohm_m2": 222}, "ground_state": {"method": "r²SCAN", "program": "dft", "energy_above_hull_meV_per_atom": 29, "magnetic_order": "none"}, "notes_on_the_results": {"notes": ["The plasma frequency is 1.59 eV along b, 0.91 at 6° from the normal to the ab plane and 0.67 at 6° from a, with a root mean square of 1.13. On their own k-mesh, these sums have 0.26 states per eV and atom at the Fermi level.", "The resistivity times λ is 64.1 × 10⁻¹⁶ Ω m² along b, 155 at 8° from the normal to the ab plane and 222 at 8° from a, with a harmonic mean of 113.", "In this method it has few carriers, whose number rests on a slight overlap of the bands, so these figures are only rough."]}, "run_times": {"this_property": ["r²SCAN single point with band energies, 10 runs (14 atoms, 108 k-points): from 16 s (bands at 43 k-points) to 86 s (bands at 1,120 k-points) on 16 vCPUs (AMD EPYC), summing to 7.9 min.", "BoltzTraP2, band interpolation and Boltzmann transport, 5 runs (14 atoms, 7 bands): from 2 s (43 irreducible k-points) to 17 s (2,240 irreducible k-points) on 4 vCPUs (AMD EPYC), summing to 27 s.", "Together these used 2.1 vCPU-hours."]}}